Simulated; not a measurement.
{"formula": "HfTiSe4", "space_group": "P2/m", "property": "electric field gradients and quadrupole couplings", "method": {"name": "r²SCAN+rVV10", "program": "dft", "known_error": "In our tests on 74 crystals, 83 quadrupole couplings of various elements lay typically 10% from the measured ones, and within 25% four times in five, though small ones can be far off."}, "notes": ["The gradients are for atoms at rest. Vzz is the tensor's principal value of largest size. A coupling is the size of eQVzz/h, for the isotope's tabulated quadrupole moment Q (Stone, IAEA, INDC(NDS)-0833, 2021). A site's number counts its element's sites in the structure's order.", "Spin–orbit coupling is left out, which can move the gradients at and beside Hf. In our tests it moved some heavy elements' by next to nothing, and Bi's in Bi₂Se₃ by over half."], "caution": "The crystal's structure or ground state is in some doubt; see the notes after the results.", "structure": {"cell": {"a": 6.129, "b": 3.657, "c": 6.335, "beta": 90.04}, "sites": [["Hf", "1a", 0, 0, 0], ["Ti", "1f", 0, 0.5, 0.5], ["Se", "2m", 0.2472, 0, 0.3429], ["Se", "2n", 0.2543, 0.5, 0.8241]], "relaxed_in": "r²SCAN+rVV10", "starting_structure": "a calculated one from the Materials Project"}, "values": {"sites": {"Hf": {"Vzz_1e21_V_per_m2": -7.05, "asymmetry": 0.03, "isotope": "177Hf", "quadrupole_coupling_size_MHz": 574, "highest_NQR_line_MHz": 123}, "Ti": {"Vzz_1e21_V_per_m2": -1.7, "asymmetry": 0.01, "Vzz_axis": "at 48° to its shortest bond (to Se)", "isotope": "49Ti", "quadrupole_coupling_size_MHz": 10.2, "highest_NQR_line_MHz": 2.18}, "Se1": {"Vzz_1e21_V_per_m2": -3.95, "asymmetry": 0.79}, "Se2": {"Vzz_1e21_V_per_m2": 4.03, "asymmetry": 0.19}}}, "ground_state": {"method": "r²SCAN+rVV10", "program": "dft", "energy_above_hull_meV_per_atom": 15, "magnetic_order": "none"}, "notes_on_the_results": {"notes": ["The remaining notes are on the crystal's structure and ground state.", "In r²SCAN+rVV10, a gap as narrow as this crystal's is often half the real one, or less."]}, "run_times": {"this_property": ["r²SCAN+rVV10 single point with electric field gradients, 2 runs (6 atoms): 18 s (1,260 k-points) and 28 s (2,744 k-points) on 16 vCPUs (AMD EPYC)."]}}